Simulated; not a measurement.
{"formula": "MgMo2Si2", "space_group": "P4/mbm", "property": "Bader charges", "method": {"name": "r²SCAN, with Bader's analysis of the density", "program": "our DFT code", "known_error": "In our tests on over 100 crystals, our DFT code's and VASP's mean charges of an element differed by 0.01 e in the median, and by about 0.3 e at most, in perchlorates, where our DFT code's match a calculation with all the electrons."}, "notes": ["A Bader charge is not an oxidation state: in a salt it's usually smaller, and in an alloy it also counts how the atoms share the space.", "Our own script averages the atoms' charges, and gives any maximum of the density on a bond between two like atoms of a non-metal or metalloid to those atoms.", "Electrons between the atoms, as in an electride, count as an atom's unless the density has a maximum there."], "caution": "The crystal's structure or ground state is in some doubt; see the notes after the results.", "values": {"mean_charges_e": {"Mg": 1.61, "Mo": -0.08, "Si": -0.72}, "mean_basin_volumes_Å3": {"Mg": 5.1, "Mo": 17.9, "Si": 15.8}}, "structure": {"cell": {"a": 6.605, "c": 3.324}, "sites": [["Mg", "2a", 0, 0, 0], ["Mo", "4h", 0.1668, 0.6668, 0.5], ["Si", "4g", 0.3716, 0.8716, 0]], "relaxed_in": "r²SCAN", "starting_structure": "a calculated one from the Alexandria database"}, "ground_state": {"method": "r²SCAN", "program": "our DFT code", "energy_above_hull_meV_per_atom": 3, "magnetic_order": "none"}, "notes_on_the_results": {"notes": ["The remaining notes are on the crystal's structure and ground state.", "The ground state's bands, in r²SCAN, touch or overlap only slightly, and that functional can close a real gap."]}, "run_times": {"this_property": ["Our DFT code, r²SCAN single point with Bader charges (10 atoms, 648 k-points): 27 s on 4 vCPUs (AMD EPYC)."]}}